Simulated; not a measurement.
{"formula": "BaSr2As2", "space_group": "P-3m1", "property": "point defect", "of": {"defect": "As vacancy"}, "method": {"name": "r²SCAN+rVV10 supercell at one k-point, searched from several starting structures in PBEsol, corrected for its size, and set against HSE06's band edges", "program": "VASP 6.6.1, with our DFT code for the band edges and the permittivity, and pydefect 0.10.1 for the correction", "known_error": "Seven anion vacancies' levels were 0.6 eV from measured ones on average; formation energies were 0.5 eV off for Schottky and Frenkel pairs, nearly all in halides, and a like calculation of neutral oxygen vacancies was 0.8 eV off."}, "notes": ["Charges from +3 to +1 were calculated, in a supercell of 50 atoms whose images lie 11.9 Å apart. There, at one mean-value k-point, away from Γ, VASP relaxed six defect structures with PBEsol, and then, with r²SCAN+rVV10, the best at each charge that the defect held. A relaxation stops, often at its first step in the second functional, once it is predicted to gain under 4 meV more in the first or 8 meV in the second, and that gain is counted. One that runs out of steps may have up to 50 meV left. The size correction (after Kumagai and Oba) uses a static permittivity of 13.6 to 15.8 by axis.", "Only the nearest neighbours are listed, so longer bonds may be left out.", "The remaining notes are on the crystal's structure and ground state.", "The gap in r²SCAN+rVV10 is typically 20 to 30% too narrow, by our tests."], "caution": "Some of these results are doubtful; see the notes after them.", "structure": {"cell": {"a": 5.116, "c": 7.905}, "sites": [["Ba", "1a", 0, 0, 0], ["Sr", "2d", "1/3", "2/3", 0.3496], ["As", "2d", "1/3", "2/3", 0.7591]], "relaxed_in": "r²SCAN+rVV10", "starting_structure": "a calculated one from the Alexandria database"}, "values": {"host_band_gap_eV": 2.02, "stable_charges": [2, 1, 0], "further_charges_may_be_stable": true, "transition_levels": [{"charges": "+2/+1", "above_valence_band_eV": 0.98, "below_conduction_band_eV": 1.05}, {"charges": "+1/0", "above_valence_band_eV": null, "below_conduction_band_eV": null}], "formation_energy_with_fermi_level_at_valence_band_top_eV": {"+2": -0.93, "+1": 0.05, "0": null}, "formation_energy_with_fermi_level_in_mid_gap_eV": 1.07, "growth_for_these_energies": {"favours_the_defect": "most", "chemical_potentials_from_elements_at_0_K_eV": {"As": -2.18}, "in_equilibrium_with": ["solid Ba₃As₂ (structure by analogy)", "solid Ba₂₀As₁₃ from the Materials Project"]}, "opposite_growth": {"chemical_potentials_from_elements_at_0_K_eV": {"As": -1.64}, "in_equilibrium_with": ["solid Ba₃As₂ (structure by analogy)", "solid Ba₅As₄ (structure by analogy)"], "adds_to_formation_energy_eV": 0.54}, "unpaired_electrons": {"+2": 1, "+1": 0}, "capture_of_a_carrier": {"charge_before": 2, "captures": "electron", "zero_phonon_line_eV": 1.05, "relaxation_energy_eV": 0.27, "mean_phonon_energy_meV": 15, "huang_rhys_factor": 17.9, "classical_barrier_to_nonradiative_capture_eV": 0.57, "emission_peak_if_radiative_eV": 0.78, "emission_width_at_300_K_eV": 0.28}}, "ground_state": {"method": "r²SCAN+rVV10", "program": "our DFT code", "energy_above_hull_meV_per_atom": 2, "magnetic_order": "none"}, "notes_on_the_results": {"notes": ["Aligned by the mean electrostatic potential, HSE06's valence-band top lies 0.21 eV below r²SCAN+rVV10's, and its conduction-band bottom 0.15 eV above r²SCAN+rVV10's, whose gap is 1.67 eV with the supercell's settings. Unless it is said below, a deep level stays put while those edges move, so its depth changes by that edge's shift.", "The level (+1/0) isn't settled: at a charge of 0, its electron might trap itself in so polar a crystal, and no distortion that would trap it was calculated. It isn't known whether the defect can turn negative.", "At a charge of +2, with one unpaired electron and 52% of the atoms' spin on three Sr and three As, one Sr atom nearby moves 1.1 Å away from the site, and then has 4 As at 3.00 to 3.31 Å and 2 Ba at 3.64 Å. At a charge of +1, one Sr atom nearby moves 1.0 Å away from the site, and then has 4 As at 3.01 to 3.44 Å and 1 Ba at 3.67 Å.", "These energies put the crystal 2 meV per atom above its competing phases of other formulas, which is within the functional's error, so it is taken as level with them, which narrows the chemical potentials' range or fixes them.", "At a charge of +2 the defect can capture an electron from the conduction-band bottom, which frees 1.05 eV. The atoms then move, by 3.3 amu^½ Å in mass-weighted distance, and give 0.27 eV to phonons, so the emission peaks at 0.78 eV. Of that relaxation, 0.14 eV is the correction for the cell's size, mostly for the ions' polarisation beyond it. The motion and its forces are only those within the cell. By the forces that set off that motion, the phonons' mean energy is 15 meV, and so the Huang–Rhys factor is 18. That makes the band 0.15 eV wide at half its height in the cold, and 0.28 eV at 300 K. The two states' parabolas cross 0.57 eV up, which is the classical barrier to capture without light. Any error in HSE06's gap passes into these energies. Stiff modes rule the phonons' mean energy, so the Huang–Rhys factor is a lower bound. In our tests in GaN, this method's emission peaks were 0.15 to 0.9 eV too low.", "These further numbers aren't settled. With a calculated band mass of 0.67 free-electron masses, a hydrogen-like model would bind the electron at a charge of 0 by roughly 0.044 eV.", "These numbers aren't settled, and are only for information. With the Fermi level at the valence-band top, the formation energy came out at −0.90 eV at a charge of +3 and 2.03 eV or less at 0. A bound isn't a run's energy, but that of the next charge with a weakly bound carrier added.", "With the Fermi level less than 0.46 eV above the valence-band top its energy is below zero, so it would form until it had pushed the Fermi level back."]}, "run_times": {"this_property": ["Our DFT code, r²SCAN single point, 2 runs (5 atoms): 7 s (75 k-points) and 9 s (288 k-points) on 4 vCPUs (AMD EPYC).", "Our DFT code, r²SCAN single point with band energies, 4 runs (5 atoms, 75 k-points): from 8 s (bands at 21 k-points) to 12 s (bands at 61 k-points) on 4 vCPUs (AMD EPYC), summing to 38 s.", "Our DFT code, HSE06 single point with band energies (5 atoms, 75 k-points, bands at 3 k-points): 32 s on 16 vCPUs (AMD EPYC).", "Our DFT code, r²SCAN single point with band energies (5 atoms, 144 k-points, bands at 4 k-points): 6 s on 4 vCPUs (AMD EPYC).", "Our DFT code, r²SCAN DFPT Γ-point phonons, permittivity and Born charges with their ground state (5 atoms, 108 k-points, further k-points of its own for the field's response): 24 s on 16 vCPUs (AMD EPYC).", "pydefect, finite-size charge corrections, 11 runs: 2 to 3 s each on 4 vCPUs (AMD EPYC), summing to 30 s.", "Its runs, timed or not, include those on the perfect crystal, and any on an element, but not those behind its hull of competing phases."]}}